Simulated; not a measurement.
{"formula": "ScRuRhSi", "space_group": "F-43m", "property": "relaxed structure and formation energy", "method": {"name": "r²SCAN", "program": "dft", "known_error": "On alloys and other crystals with few anions or none in our tests, it missed measured formation enthalpies by 0.05 eV per atom and volumes by 1.5% on average. Its competing phases and elements may have used any of our builds. Put on one zero, their energies agreed within 0.13 meV per atom in nine of ten, but about one magnetic run in fifty ended in another state."}, "notes": ["A learned potential took the relaxation's first steps, and DFT finished it. No distortion of lower symmetry was looked for, except any that an order of spins or orbitals brings, so the crystal may be unstable against one.", "The hull is built from a list of measured and predicted phases of these elements, in the same method. Most of those were relaxed by a learned potential and then loosely by DFT, which in a few left the potential's cell as it was.", "In our tests the cohesive energies of 22 transition metals missed by 0.4 eV per atom on average, and a compound carries its elements' errors in proportion.", "The states at the Fermi level are averaged over about 0.1 eV.", "The formation energy is relative to hcp Sc (ferromagnetic in r²SCAN, unlike the real metal; the moments lower that metal by about 40 meV per Sc atom), hcp Ru, fcc Rh and diamond Si.", "Our list of phases has no other structure of this formula, so none was compared."], "structure": {"cell": {"a": 6.08}, "sites": [["Sc", "4a", 0, 0, 0], ["Ru", "4c", 0.25, 0.25, 0.25], ["Rh", "4d", 0.75, 0.75, 0.75], ["Si", "4b", 0.5, 0.5, 0.5]], "relaxed_in": "r²SCAN", "before_relaxation": {"source": "a calculated one from the Open Quantum Materials Database", "space_group": "F-43m", "cell": {"a": 6.127}, "sites": [["Sc", "4a", 0, 0, 0], ["Ru", "4c", 0.25, 0.25, 0.25], ["Rh", "4d", 0.75, 0.75, 0.75], ["Si", "4b", 0.5, 0.5, 0.5]]}}, "values": {"formation_energy_eV_per_atom": -0.941, "energy_above_hull_meV_per_atom": 0, "cohesive_energy_eV_per_atom": 6.05, "band_gap_eV": 0.0, "states_at_fermi_level_per_eV_per_atom": 0.08, "unenhanced_sommerfeld_coefficient_mJ_per_K2_per_mol_of_atoms": 0.18, "density_g_per_cm3": 8.19, "volume_Å3_per_atom": 14.05, "magnetic_order": "none", "dimensions_of_bonding": 3, "is_polar": false, "nearest_neighbours_Å": {"Ru–Si": 2.63, "Sc–Rh": 2.63, "Sc–Ru": 2.63}, "neighbours": {"Sc": "4 Ru at 2.63 Å, 4 Rh at 2.63 Å and 6 Si at 3.04 Å", "Ru": "4 Sc at 2.63 Å, 4 Si at 2.63 Å and 6 Rh at 3.04 Å", "Rh": "4 Sc at 2.63 Å, 4 Si at 2.63 Å and 6 Ru at 3.04 Å", "Si": "4 Ru at 2.63 Å, 4 Rh at 2.63 Å and 6 Sc at 3.04 Å"}, "lowest_mixture_of_other_formulas": [{"formula": "Sc2Ru5Si3", "space_group": "P4/mbm", "share_of_atoms": 0.5, "formation_energy_eV_per_atom": -0.788, "structure_is_by_analogy": true}, {"formula": "ScRh4Si2", "space_group": "Pnma", "share_of_atoms": 0.233, "formation_energy_eV_per_atom": -1.029, "structure_is_from": "OQMD"}, {"formula": "ScRh", "space_group": "Pm-3m", "share_of_atoms": 0.167, "formation_energy_eV_per_atom": -1.075, "structure_is_from": "the Materials Project"}, {"formula": "ScRhSi", "space_group": "Pnma", "share_of_atoms": 0.1, "formation_energy_eV_per_atom": -1.174, "structure_is_from": "the Materials Project"}], "energy_above_that_mixture_meV_per_atom": -10}, "notes_on_the_results": {"notes": ["The relaxed crystal is itself among the listed phases, one from OQMD.", "No lower state came from starting with parallel spins.", "It has no gap, as the valence and conduction bands overlap, by at least 0.42 eV."]}, "run_times": {"relaxation_and_ground_state": ["The learned potential PET-MAD, first guess at the structure, which DFT may not use (4 atoms): 12 s on 4 vCPUs (AMD EPYC).", "r²SCAN single point, 4 runs (4 atoms): from 6 s (8×8×8 k-mesh, light settings) to 9 s (6×6×6 k-mesh, spin-polarised) on 4 vCPUs (AMD EPYC), summing to 30 s.", "r²SCAN relaxation, 2 runs (4 atoms, 3 steps): 11 s (9×9×9 k-mesh) and 21 s (16×16×16 k-mesh) on 4 vCPUs (AMD EPYC).", "r²SCAN single point with band energies, 3 runs (4 atoms, 9×9×9 k-mesh): from 8 s (bands at 8 k-points) to 18 s (bands at 414 k-points) on 4 vCPUs (AMD EPYC), summing to 37 s.", "Together these used 7.4 vCPU-minutes."]}}